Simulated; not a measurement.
{"material": "amorphous Ni₆₁Si₃₉", "nominal_atomic_percent": {"Ni": 61.0, "Si": 39.0}, "how_its_cells_were_made": "The learned potential PET-MAD-S 1.6 cooled 6 melts of about 100 atoms (starting temperature 1600 to 1900 K) at 18 to 54 K/ps, with its pressure corrected to DFT's, to 45% of their starting temperature, and then to 300 K in a few ps. VASP, in r²SCAN at one k-point, without spin, then relaxed each glass's atoms and volume at 0 K. So fast a quench leaves more disorder than a real glass has, and the composition may really crystallise or unmix.", "cell": "Number 1 of 6. One cell's values scatter about the glass's.", "atoms_in_the_cell": {"Ni": 61, "Si": 39}, "structure": {"method": "A learned potential's quench, relaxed in r²SCAN by VASP.", "cubic_cell_side_angstrom": 10.375, "positions_angstrom": {"Ni": [[4.58, 6.61, 1.33], [4.7, 1.93, 7.34], [9.32, 1.5, 5.9], [3.97, 4.86, 4.28], [5.09, 4.58, 7.84], [5.15, 7.07, 3.98], [8.18, 9.23, 9.38], [8.83, 7.57, 4.28], [9.32, 5.58, 8.68], [4.37, 9.98, 8.38], [6.97, 5.56, 1.16], [8.85, 9.34, 6.95], [2.44, 8.93, 9.52], [4.99, 2.75, 3.19], [9.46, 10.31, 1.05], [1.32, 9.53, 2.97], [1.48, 6.82, 8.64], [9.09, 3.16, 8.95], [1.19, 1.58, 1.83], [1.0, 5.56, 6.53], [1.9, 2.88, 10.08], [7.85, 1.44, 10.23], [7.25, 5.8, 4.71], [4.95, 4.07, 1.05], [9.13, 6.31, 1.99], [0.19, 7.99, 0.2], [4.96, 8.17, 6.59], [0.68, 8.06, 6.58], [8.77, 6.51, 6.58], [2.72, 3.42, 7.65], [2.27, 9.51, 5.32], [6.49, 10.31, 7.06], [8.24, 4.29, 2.98], [2.4, 2.9, 3.71], [3.28, 0.69, 0.17], [6.41, 7.76, 0.09], [3.2, 5.0, 9.61], [1.41, 5.23, 4.11], [10.17, 3.04, 4.02], [6.67, 3.6, 9.6], [7.78, 1.86, 3.5], [9.56, 3.92, 6.62], [3.02, 8.56, 1.65], [7.87, 9.64, 2.99], [0.52, 5.41, 0.2], [2.42, 1.45, 6.22], [0.57, 1.98, 7.89], [3.47, 0.57, 2.76], [5.47, 1.49, 0.82], [5.9, 3.94, 5.62], [4.27, 7.25, 8.88], [1.07, 6.89, 2.24], [9.29, 2.58, 1.56], [2.96, 7.01, 5.45], [10.04, 9.69, 4.75], [0.15, 9.96, 8.92], [5.51, 8.94, 2.17], [6.01, 1.5, 5.19], [2.53, 4.77, 1.7], [7.25, 2.5, 7.27], [5.85, 9.39, 4.61]], "Si": [[7.84, 10.37, 5.14], [0.86, 4.35, 8.56], [0.91, 7.62, 4.39], [4.56, 9.1, 0.11], [2.42, 6.83, 0.33], [4.25, 2.89, 9.48], [7.97, 3.35, 5.13], [4.32, 0.04, 6.02], [8.71, 0.93, 8.12], [10.33, 1.62, 10.13], [7.08, 7.33, 2.72], [3.74, 8.86, 3.8], [9.58, 5.4, 4.71], [3.1, 5.7, 7.39], [8.49, 6.99, 10.29], [6.25, 8.51, 8.4], [3.32, 2.57, 1.57], [9.68, 0.83, 3.11], [5.54, 5.62, 9.8], [4.01, 2.79, 5.32], [1.3, 3.42, 5.75], [9.75, 8.47, 2.37], [3.1, 6.54, 3.06], [6.07, 1.17, 8.95], [2.53, 1.05, 8.5], [0.36, 4.35, 2.22], [2.77, 8.41, 7.35], [8.75, 4.47, 0.37], [7.44, 4.76, 7.55], [7.1, 9.95, 0.87], [5.87, 0.68, 3.03], [9.73, 7.76, 8.35], [1.37, 1.02, 4.25], [5.14, 6.0, 6.0], [7.1, 7.87, 5.91], [5.88, 4.93, 3.09], [1.33, 9.98, 0.72], [6.96, 3.0, 1.57], [0.62, 0.02, 6.71]]}}, "density": {"method": "The volume that VASP's r²SCAN gave after the learned potential's quench.", "known_error": "Against 31 measured amorphous metals it was 3% high on average, and its root-mean-square error in a change was 9%.", "g_per_cm3": 6.95}, "resistivity": {"method": "Calculated by the Kubo–Greenwood formula, in r²SCAN without spin, by our plane-wave PAW DFT code, at 500 eV on a shifted 3×3×3 mesh. The formula's delta function is broadened to a half-width of 0.1 eV at 1/e of its height. The conductivity is averaged over the axes. The structure is VASP's relaxed one, with no thermal motion, so the temperature enters only by the Fermi function. Spin–orbit coupling, localisation beyond the cell, and a real sample's impurities, voids and surfaces are left out.", "known_error": "It narrowly missed our bar on 93 measured amorphous metals with under 40% of Mn, Fe and Co. It was about 10% low on average, and the root-mean-square error of the logarithm was 26% (32% among films), against 53% for one constant. By a split made afterwards, the 71 that are based on transition metals give 21% against 28%, with 83% of clearly different pairs in the right order, where our bar is 85%. All ten that measure over 300 µΩ cm came out at 0.4 to 0.7 of that. Only one of the 93 held nitrogen, and none was a boride or phosphide of an early transition metal.", "at_300_k_microohm_cm": 202.0, "at_other_broadenings_microohm_cm": {"0.05 eV": 233.0, "0.2 eV": 192.0, "0.4 eV": 183.0}, "notes_on_the_results": {"cautions": ["The ten checked alloys that were calculated at over 200 µΩ cm came out at 0.5 to 1.4 of their measured values, and mostly too low."]}}, "density_of_states": {"method": "Our sums over the same levels, in r²SCAN without spin, by our plane-wave PAW DFT code, each broadened by exp(−x²/s²) with s = 0.15 eV, and counting both spins.", "known_error": "It wasn't checked against measurements. A measured Sommerfeld coefficient is larger than the bare one, by the electrons' coupling to vibrations and spins.", "at_the_fermi_level_per_ev_and_atom": 0.33}, "run_times": ["r²SCAN ground state and Kubo–Greenwood sums in our DFT code (100 atoms): 148 s on 16 vCPUs (AMD EPYC)."]}